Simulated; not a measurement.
{"formula": "Ti2FeIrSb2", "space_group": "R3m", "property": "relaxed structure and formation energy", "method": {"name": "r²SCAN", "program": "dft", "known_error": "On magnetic metals in our tests, it missed measured formation enthalpies by 0.08 eV per atom and volumes by 2% on average. Its competing phases and elements may have used any of our builds. Put on one zero, their energies agreed within 0.13 meV per atom in nine of ten, but about one magnetic run in fifty ended in another state."}, "notes": ["A learned potential took the relaxation's first steps, and DFT finished it. No distortion of lower symmetry was looked for, except any that an order of spins or orbitals brings, so the crystal may be unstable against one.", "The values with spin–orbit coupling rest on a further run, with no atom moved and the spins started along c. All the others leave it out.", "The hull is built from a list of measured and predicted phases of these elements, in the same method. Most of those were relaxed by a learned potential and then loosely by DFT, which in a few left the potential's cell as it was.", "In our tests the cohesive energies of 22 transition metals missed by 0.4 eV per atom on average, and a compound carries its elements' errors in proportion.", "The states at the Fermi level are averaged over about 0.1 eV.", "A label such as Ti1 counts that element's sites, in the structure's order.", "Our list of phases has no other structure of this formula, so none was compared.", "r²SCAN puts the magnetic metals Cr, Fe and Co too low in energy beside many of their compounds, so one that has been made can seem unstable, most of all where that element is among its competing phases. In our tests, the formation energies of CoSb, Co₂P, Zr₂Co, HfCo₂, FeGe, FeSi and Cr₃Si lay about 0.1 to 0.2 eV per atom above measured ones, but those of Pt's alloys with Cr or Fe (CrPt₃, FePt, FePt₃ and Fe₃Pt) lay about as far below.", "r²SCAN can give a metal moments that are too large, or that the real one lacks, and can choose the wrong order."], "caution": "Some of these results are doubtful; see the notes after them.", "structure": {"cell": {"a": 4.27, "c": 21.162}, "sites": [["Ti", "3a", 0, 0, 0], ["Ti", "3a", 0, 0, 0.4961], ["Fe", "3a", 0, 0, 0.1236], ["Ir", "3a", 0, 0, 0.6242], ["Sb", "3a", 0, 0, 0.2438], ["Sb", "3a", 0, 0, 0.7505]], "relaxed_in": "r²SCAN", "before_relaxation": {"source": "a calculated one, made by putting other elements into a structure from the Materials Project or the Crystallography Open Database and relaxing it with the learned potential PET-OMat", "space_group": "R3m", "cell": {"a": 4.299, "c": 20.89}, "sites": [["Ti", "3a", 0, 0, 0], ["Ti", "3a", 0, 0, 0.4941], ["Fe", "3a", 0, 0, 0.1204], ["Ir", "3a", 0, 0, 0.6226], ["Sb", "3a", 0, 0, 0.2419], ["Sb", "3a", 0, 0, 0.7516]]}}, "values": {"formation_energy_eV_per_atom": -0.623, "energy_above_hull_meV_per_atom": 34, "cohesive_energy_eV_per_atom": 5.0, "band_gap_eV": 0.0, "states_at_fermi_level_per_eV_per_atom": 0.39, "unenhanced_sommerfeld_coefficient_mJ_per_K2_per_mol_of_atoms": 0.93, "density_g_per_cm3": 8.76, "volume_Å3_per_atom": 18.56, "magnetic_order": "ferrimagnetic", "kind_of_order_is_decided_in_this_method": false, "net_moment_μB_per_formula_unit": 0.97, "formation_energy_with_spin_orbit_eV_per_atom": -0.616, "band_gap_with_spin_orbit_eV": 0.0, "states_at_fermi_level_with_spin_orbit_per_eV_per_atom": 0.39, "dimensions_of_bonding": 3, "is_polar": true, "nearest_neighbours_Å": {"Fe–Sb": 2.54, "Ti–Fe": 2.6, "Ti–Ir": 2.62}, "neighbours": {"Ti1": "1 Fe at 2.61 Å, 3 Ir at 2.62 Å and 6 Sb (3 at 3.04 and 3 at 3.11 Å)", "Ti2": "3 Fe at 2.60 Å, 1 Ir at 2.71 Å and 6 Sb (3 at 2.98 and 3 at 3.00 Å)", "Fe": "4 Sb (1 at 2.54 and 3 at 2.60 Å) and 4 Ti (3 at 2.60 and 1 at 2.61 Å)", "Ir": "4 Ti (3 at 2.62 and 1 at 2.71 Å) and 4 Sb (3 at 2.66 and 1 at 2.67 Å)", "Sb1": "1 Fe at 2.54 Å, 3 Ir at 2.66 Å and 6 Ti (3 at 3.00 and 3 at 3.11 Å)", "Sb2": "3 Fe at 2.60 Å, 1 Ir at 2.67 Å and 6 Ti (3 at 2.98 and 3 at 3.04 Å)"}, "lowest_mixture_of_other_formulas": [{"formula": "TiIrSb", "space_group": "F-43m", "share_of_atoms": 0.5, "formation_energy_eV_per_atom": -0.937, "structure_is_by_analogy": true}, {"formula": "TiSb", "space_group": "P6_3/mmc", "share_of_atoms": 0.333, "formation_energy_eV_per_atom": -0.567, "structure_is_from": "the Materials Project"}, {"formula": "Fe", "share_of_atoms": 0.167}], "energy_above_that_mixture_meV_per_atom": 34}, "notes_on_the_results": {"notes": ["The formation energy is relative to ω-Ti (lower in r²SCAN than its usual form), ferromagnetic bcc Fe, fcc Ir and rhombohedral Sb.", "The magnetic order is undecided, since the lowest states are too close to rank with confidence."]}, "run_times": {"relaxation_and_ground_state": ["r²SCAN single point, 3 runs (6 atoms, spin-polarised): from 23 s (108 k-points) to 44 s (392 k-points, light settings) on 4 vCPUs (AMD EPYC), summing to 1.9 min.", "r²SCAN relaxation, 2 runs (spin-polarised): 14 s (6 atoms, 392 k-points, 6 steps) and 19 s (12 atoms, 196 k-points, 4 steps) on 16 vCPUs (AMD EPYC).", "r²SCAN single point, 5 runs: from 16 s (6 atoms, 500 k-points, light settings) to 40 s (6 atoms, 864 k-points, spin-polarised) on 4 vCPUs (AMD EPYC), summing to 2.1 min.", "r²SCAN single point, 9 runs (spin-polarised): from 11 s (12 atoms, 256 k-points, light settings) to 1.7 min (24 atoms, 400 k-points, light settings) on 16 vCPUs (AMD EPYC), summing to 4.8 min.", "r²SCAN single point with band energies (6 atoms, 864 k-points, bands at 213 k-points, spin-polarised): 24 s on 16 vCPUs (AMD EPYC).", "r²SCAN single point with band energies, 2 runs (6 atoms, 864 k-points, spin-polarised): 37 s (bands at 36 k-points) and 45 s (bands at 22 k-points) on 4 vCPUs (AMD EPYC).", "r²SCAN single point with density of states (6 atoms, 196 k-points, 1,568-point k-mesh for the density of states, spin-polarised): 14 s on 16 vCPUs (AMD EPYC).", "r²SCAN+SOC single point with density of states (6 atoms, 196 k-points, 1,568-point k-mesh for the density of states): 29 s on 16 vCPUs (AMD EPYC).", "Together these used 2.1 vCPU-hours."]}}